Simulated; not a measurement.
{"series": "Ti–S pairs in conductors", "what_changes": "the host", "about": "These values are gathered from the members' own records, and the series may have further members that aren't given here. A pair of members is compared in the methods that have both. The methods disagree on it if two put it in opposite orders, each by more than any stated margin, and it's otherwise too close to tell if one is within that margin. Signs are counted likewise. A percentage is null where the mean size is within the margin. Agreement between methods doesn't show that they're right.", "quantities": [{"quantity": "the greatest binding energy among the forms calculated, positive where the two attract, in eV", "methods_and_checks": [{"for": ["Al, with Ti (in place of Al) and S (off-centre in a vacancy of Al)"], "about": "Plane-wave PAW DFT in VASP 6.6.1, at 0 K and with no zero-point energy, in one periodic supercell of the ideal crystal. The learned potential PET-MAD proposed starts, and r²SCAN relaxed them. PBEsol and RPBE are single points on those structures, scaled to each one's own volume, and might themselves prefer others. r²SCAN is corrected to a denser k-mesh, on which the other two ran self-consistently. All three share r²SCAN's correction for elastic images. Against five measured pairs of substitutional metals in Cu and Ag, r²SCAN's mean error is 0.03 eV (29%), and it missed our mark on their differences, so close members may be out of order. It binds six measured pairs with interstitial guests in Nb and Ta 8 to 80% too weakly, which met our mark for two interstitials, and missed it for an interstitial with a substitutional guest. Compounds haven't been checked. In three tests in Al and Cu, a larger cell moved r²SCAN's values by 0.001 to 0.08 eV (2 to 60%)."}, {"for": ["Cu, with Ti (in place of Cu) and S (in place of Cu)", "Mo, with Ti (in place of Mo) and S (in place of Mo)", "Ru, with Ti (in place of Ru) and S (in place of Ru)"], "about": "Plane-wave PAW DFT in VASP 6.6.1, at 0 K and with no zero-point energy, in one periodic supercell of the ideal crystal. The learned potential PET-MAD proposed starts, and r²SCAN relaxed them. PBEsol and RPBE are single points on those structures, scaled to each one's own volume, and might themselves prefer others. All three share r²SCAN's corrections for a denser k-mesh and for elastic images. Against five measured pairs of substitutional metals in Cu and Ag, r²SCAN's mean error is 0.03 eV (29%), and it missed our mark on their differences, so close members may be out of order. It binds six measured pairs with interstitial guests in Nb and Ta 8 to 80% too weakly, which met our mark for two interstitials, and missed it for an interstitial with a substitutional guest. Compounds haven't been checked. In three tests in Al and Cu, a larger cell moved r²SCAN's values by 0.001 to 0.08 eV (2 to 60%)."}], "members": [{"member": "Al, with Ti (in place of Al) and S (off-centre in a vacancy of Al)", "note": "r²SCAN's are 2.47 Å apart. Its own record lists doubts.", "r²SCAN": 0.241, "PBEsol": 0.228, "RPBE": 0.189}, {"member": "Cu, with Ti (in place of Cu) and S (in place of Cu)", "note": "r²SCAN's are 2.40 Å apart.", "r²SCAN": 0.359, "PBEsol": 0.335, "RPBE": 0.366}, {"member": "Mo, with Ti (in place of Mo) and S (in place of Mo)", "note": "r²SCAN's are 2.75 Å apart.", "r²SCAN": 0.092, "PBEsol": 0.058, "RPBE": 0.079}, {"member": "Ru, with Ti (in place of Ru) and S (in place of Ru)", "note": "r²SCAN's are 2.67 Å apart. Its own record lists doubts.", "r²SCAN": 0.343, "PBEsol": 0.328, "RPBE": 0.313}], "agreement": {"margin": 0.02, "all methods": {"on_each_member's_sign": {"agree": 4, "disagree": 0}, "on_each_pair's_order": {"agree": 5, "disagree": 0, "too_close_to_tell": 1}}, "PBEsol against r²SCAN": {"on_each_member's_sign": {"agree": 4, "disagree": 0}, "on_each_pair's_order": {"agree": 5, "disagree": 0, "too_close_to_tell": 1}, "mean_difference": -0.0215, "mean_absolute_difference_as_percent_of_the_mean_size": 8.3, "mean_absolute_difference_in_changes_between_members_as_percent_of_their_mean_size": 8.0}, "RPBE against r²SCAN": {"on_each_member's_sign": {"agree": 4, "disagree": 0}, "on_each_pair's_order": {"agree": 5, "disagree": 0, "too_close_to_tell": 1}, "mean_difference": -0.022, "mean_absolute_difference_as_percent_of_the_mean_size": 9.9, "mean_absolute_difference_in_changes_between_members_as_percent_of_their_mean_size": 21.5}}}, {"quantity": "the binding energy of the closest form calculated (r²SCAN's lowest of any within 0.15 Å of the least distance), positive where the two attract, in eV", "methods_and_checks": [{"for": ["Al, with Ti (in place of Al) and S (off-centre in a vacancy of Al)"], "about": "Plane-wave PAW DFT in VASP 6.6.1, at 0 K and with no zero-point energy, in one periodic supercell of the ideal crystal. The learned potential PET-MAD proposed starts, and r²SCAN relaxed them. PBEsol and RPBE are single points on those structures, scaled to each one's own volume, and might themselves prefer others. r²SCAN is corrected to a denser k-mesh, on which the other two ran self-consistently. All three share r²SCAN's correction for elastic images. Against five measured pairs of substitutional metals in Cu and Ag, r²SCAN's mean error is 0.03 eV (29%), and it missed our mark on their differences, so close members may be out of order. It binds six measured pairs with interstitial guests in Nb and Ta 8 to 80% too weakly, which met our mark for two interstitials, and missed it for an interstitial with a substitutional guest. Compounds haven't been checked. In three tests in Al and Cu, a larger cell moved r²SCAN's values by 0.001 to 0.08 eV (2 to 60%)."}, {"for": ["Cu, with Ti (in place of Cu) and S (in place of Cu)", "Mo, with Ti (in place of Mo) and S (in place of Mo)", "Ru, with Ti (in place of Ru) and S (in place of Ru)"], "about": "Plane-wave PAW DFT in VASP 6.6.1, at 0 K and with no zero-point energy, in one periodic supercell of the ideal crystal. The learned potential PET-MAD proposed starts, and r²SCAN relaxed them. PBEsol and RPBE are single points on those structures, scaled to each one's own volume, and might themselves prefer others. All three share r²SCAN's corrections for a denser k-mesh and for elastic images. Against five measured pairs of substitutional metals in Cu and Ag, r²SCAN's mean error is 0.03 eV (29%), and it missed our mark on their differences, so close members may be out of order. It binds six measured pairs with interstitial guests in Nb and Ta 8 to 80% too weakly, which met our mark for two interstitials, and missed it for an interstitial with a substitutional guest. Compounds haven't been checked. In three tests in Al and Cu, a larger cell moved r²SCAN's values by 0.001 to 0.08 eV (2 to 60%)."}], "members": [{"member": "Al, with Ti (in place of Al) and S (off-centre in a vacancy of Al)", "note": "r²SCAN's are 2.47 Å apart. Its own record lists doubts.", "r²SCAN": 0.241, "PBEsol": 0.228, "RPBE": 0.176}, {"member": "Cu, with Ti (in place of Cu) and S (in place of Cu)", "note": "r²SCAN's are 2.40 Å apart.", "r²SCAN": 0.359, "PBEsol": 0.335, "RPBE": 0.366}, {"member": "Mo, with Ti (in place of Mo) and S (in place of Mo)", "note": "r²SCAN's are 2.47 Å apart.", "r²SCAN": -0.022, "PBEsol": -0.071, "RPBE": -0.047}, {"member": "Ru, with Ti (in place of Ru) and S (in place of Ru)", "note": "r²SCAN's are 2.67 Å apart. Its own record lists doubts.", "r²SCAN": 0.343, "PBEsol": 0.328, "RPBE": 0.313}], "agreement": {"margin": 0.02, "all methods": {"on_each_member's_sign": {"agree": 4, "disagree": 0}, "on_each_pair's_order": {"agree": 5, "disagree": 0, "too_close_to_tell": 1}}, "PBEsol against r²SCAN": {"on_each_member's_sign": {"agree": 4, "disagree": 0}, "on_each_pair's_order": {"agree": 5, "disagree": 0, "too_close_to_tell": 1}, "mean_difference": -0.0252, "mean_absolute_difference_as_percent_of_the_mean_size": 10.5, "mean_absolute_difference_in_changes_between_members_as_percent_of_their_mean_size": 9.4}, "RPBE against r²SCAN": {"on_each_member's_sign": {"agree": 4, "disagree": 0}, "on_each_pair's_order": {"agree": 5, "disagree": 0, "too_close_to_tell": 1}, "mean_difference": -0.0283, "mean_absolute_difference_as_percent_of_the_mean_size": 13.2, "mean_absolute_difference_in_changes_between_members_as_percent_of_their_mean_size": 17.8}}}]}